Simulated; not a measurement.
{"formula": "KSr2Cr2F11", "space_group": "I4/mmm", "property": "magnetic ordering temperature, exchange couplings and magnons", "method": {"name": "r²SCAN+U (U = 1 eV on Cr) fit to collinear orders' energies, with a classical Monte Carlo", "program": "The DFT code and UppASD 6.0.2", "known_error": "On oxides and fluorides with a U it was mostly too low, and came within a quarter of the measured ordering temperature for 7 of 9 in our first test but only 1 of 11 in a second, where it gave 0.1 to 2 times the measured one, and it was far too high for a ferromagnetic iodide."}, "notes": ["These values belong to the calculated collinear order, which may well not be the real one, and another order would have others.", "The couplings are from the energies of collinear orders, with the relaxed crystal held. 11 runs were made, in cells of up to 32 atoms. The k-meshes have 18 to 36 points.", "The model leaves out anisotropy, which can hold a collinear order against a small gain.", "The Curie–Weiss temperature is much rougher than an ordering temperature, and can have the wrong sign where couplings compete.", "A coupling's neighbours are the number of such pairs that an atom of its first site has, on average.", "With the same couplings, quantum spins S would have mean-field and Curie–Weiss temperatures (S + 1)/S times as large as these classical ones.", "With a U the couplings and magnons may still be too strong. Classical spins order too low, which can hide that in the temperature.", "The remaining notes are on the crystal's structure and ground state.", "In our tests on five chlorides and bromides, the gap in r²SCAN with a U was up to 1.5 eV too narrow. We have tested no fluoride, whose gap may be several eV too narrow.", "r²SCAN+U can choose the wrong magnetic order, or give one to a crystal that really has none."], "caution": "Some of these results are doubtful; see the notes after them.", "values": {"neel_temperature_K": null, "mean_field_temperature_K": null, "curie_weiss_temperature_K": -52, "model_keeps_the_order": false, "magnon_bandwidth_meV": null, "mean_spins_with_what_they_induce_μB": {"Cr": 3.0}, "chief_couplings": [{"pair": "Cr–Cr", "distance_Å": 3.78, "neighbours": 1, "spins": "opposed", "J_meV": -13.0}, {"pair": "Cr–Cr", "distance_Å": 5.46, "neighbours": 4, "spins": "opposed", "J_meV": -0.05}, {"pair": "Cr–Cr", "distance_Å": 5.67, "neighbours": 4, "spins": "parallel", "J_meV": -0.03}, {"pair": "Cr–Cr", "distance_Å": 6.82, "neighbours": 4, "spins": "opposed", "J_meV": 0.0}]}, "structure": {"cell": {"a": 5.675, "c": 14.97}, "sites": [["K", "2a", 0, 0, 0], ["Sr", "4d", 0, 0.5, 0.25], ["Cr", "4e", 0, 0, 0.3737], ["F", "2b", 0, 0, 0.5], ["F", "4e", 0, 0, 0.2482], ["F", "16m", 0.2365, 0.2365, 0.364]], "relaxed_in": "r²SCAN+U (U = 1 eV on Cr)", "starting_structure": "a calculated one, made by putting other elements into a structure from the Materials Project or the Crystallography Open Database and relaxing it with the learned potential PET-OMat"}, "ground_state": {"method": "r²SCAN+U", "program": "dft", "energy_above_hull_meV_per_atom": 24, "magnetic_order": "antiferromagnetic"}, "notes_on_the_results": {"notes": ["They are fitted to E = −Σ J e·e over pairs of unit vectors, so a positive J favours parallel spins. There are 4 couplings, out to 6.8 Å, which take in those of longer bonds. The fit misses the energies by 0.00 meV per spin, where those energies span 13 meV per spin.", "All of one atom's couplings add up to: Cr +13.1 meV. In such a sum each counts as positive where it favours this order. In the model, parallel spins lie 13 meV per spin above this order, with the structure held.", "Cooled in UppASD, the model ends in a spiral or canted state, 0.01 meV per spin below this order. That gain is 0.2% of the cooled state's energy. In that state the Cr–Cr pairs at 5.46 Å that are opposed in this order have a mean cosine of 0.00, and the Cr–Cr pairs at 5.67 Å that are parallel in this order have a mean cosine of −0.98.", "In a classical Monte Carlo (UppASD) it is disordered even at a twenty-fifth of the 51 K of mean field, so no ordering temperature or magnons are given. Its couplings of over a twentieth of the strongest join the spins only into small groups."]}, "run_times": {"this_property": ["r²SCAN+U single point, 5 runs (spin-polarised): from 17 s (16 atoms, 36 k-points) to 29 s (32 atoms, 18 k-points) on 4 vCPUs (Intel Xeon), summing to 2.1 min.", "r²SCAN+U single point, 6 runs (32 atoms, spin-polarised): from 9 s (3×3×3 k-mesh) to 21 s (25 k-points) on 16 vCPUs (Intel Xeon), summing to 80 s.", "UppASD, classical Heisenberg Monte Carlo temperature scan with the model's ground state and spin waves (2 spins and 13 couplings per cell, supercells of some thousands of spins): 19 s on 16 vCPUs (AMD EPYC).", "Together these used 35 vCPU-minutes."]}}